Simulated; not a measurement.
{"formula": "Ag2ZnSiO4", "space_group": "Pc", "property": "electric field gradients and quadrupole couplings", "method": {"name": "r²SCAN", "program": "dft", "known_error": "In our tests on 74 crystals, 83 quadrupole couplings of various elements lay typically 10% from the measured ones, and within 25% four times in five, though small ones can be far off."}, "notes": ["The gradients are for atoms at rest. Vzz is the tensor's principal value of largest size. A coupling is the size of eQVzz/h, for the isotope's tabulated quadrupole moment Q (Stone, IAEA, INDC(NDS)-0833, 2021). A site's number counts its element's sites in the structure's order.", "The remaining notes are on the crystal's structure and ground state.", "r²SCAN puts Cu's and Ag's filled d levels too high, so such a compound's gap is typically 0.8 to 1.5 eV too narrow, and can close."], "caution": "Some of these results are doubtful; see the notes after them.", "values": {"sites": {"Ag1": {"Vzz_1e21_V_per_m2": 5.0, "asymmetry": 0.36}, "Ag2": {"Vzz_1e21_V_per_m2": -6.77, "asymmetry": 0.95}, "Zn": {"Vzz_1e21_V_per_m2": 1.47, "asymmetry": 0.7, "Vzz_axis": "at 63° to its shortest bond (to O)", "isotope": "67Zn", "quadrupole_coupling_size_MHz": 4.32, "highest_NQR_line_MHz": 1.2}, "Si": {"Vzz_1e21_V_per_m2": -0.25, "asymmetry": 0.3}, "O1": {"Vzz_1e21_V_per_m2": 5.22, "asymmetry": 0.66, "isotope": "17O", "quadrupole_coupling_size_MHz": 3.23, "highest_NQR_line_MHz": 0.904}, "O2": {"Vzz_1e21_V_per_m2": 4.54, "asymmetry": 0.52, "isotope": "17O", "quadrupole_coupling_size_MHz": 2.81, "highest_NQR_line_MHz": 0.805}, "O3": {"Vzz_1e21_V_per_m2": 4.34, "asymmetry": 0.49, "isotope": "17O", "quadrupole_coupling_size_MHz": 2.69, "highest_NQR_line_MHz": 0.773}, "O4": {"Vzz_1e21_V_per_m2": 4.56, "asymmetry": 0.89, "isotope": "17O", "quadrupole_coupling_size_MHz": 2.82, "highest_NQR_line_MHz": 0.761}}}, "structure": {"cell": {"a": 5.468, "b": 5.454, "c": 8.779, "beta": 127.53}, "sites": [["Ag", "2a", 0, 0.1992, 0], ["Ag", "2a", 0.2194, 0.2986, 0.7348], ["Zn", "2a", 0.4805, 0.1912, 0.4919], ["Si", "2a", 0.7337, 0.3117, 0.2436], ["O", "2a", 0.0643, 0.2892, 0.2812], ["O", "2a", 0.4735, 0.154, 0.0509], ["O", "2a", 0.6248, 0.4012, 0.7109], ["O", "2a", 0.7683, 0.2069, 0.4305]], "relaxed_in": "r²SCAN", "starting_structure": "a measured one from the Crystallography Open Database"}, "ground_state": {"method": "r²SCAN", "program": "dft", "energy_above_hull_meV_per_atom": 15, "magnetic_order": "none"}, "notes_on_the_results": {"notes": ["Where the asymmetry is near 1, Vzz's sign and axis say little."]}, "run_times": {"this_property": ["r²SCAN single point with electric field gradients (16 atoms, 200 k-points): 11 s on 16 vCPUs (AMD EPYC)."]}}